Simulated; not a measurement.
{"formula": "PbCu3V2O8Cl2", "space_group": "Ibam", "property": "orbital make-up of the electronic states", "method": {"name": "r²SCAN+U (U = 3 eV on Cu and 1 eV on V), with Löwdin's projections of the states", "program": "our DFT code", "known_error": "In our tests on eleven compounds of Cr to Ni, VASP's U, which acts on other orbitals than our DFT code's, gave the d states 1 to 9 points more of the valence edge, in one made the lowest empty state another band's, and moved the d states' centre up by up to 0.4 eV and the anion's p down by up to 0.6 in the five where those were compared, while another choice of orbitals often changes a share by 10 to 60% of itself."}, "notes": ["Our DFT code projects the states on free atoms' orbitals, made orthogonal by Löwdin's method, and our own script averages over energy, so counts and shares are approximate.", "A shell's centre is the mean energy of the middle 80% of its filled states, over all its element's atoms, and its marks are the means around their 10% and 90% points. Its count includes its share of the bonds, so a formally empty shell has one too.", "What a shell has below the lowest energy that is counted, as in the 2s bands of N, O and F, is left out, so its count can be short.", "Energies are from the valence-band top, and states are counted down to −12 eV, or −17 for Pb 6s. A shell may have gaps between its marks, so its centre is a mean and needn't be a level. Weight in a distant band can pull a mark far out, and the centre too.", "The U lowers the filled states of the shell that it acts on and raises the empty ones, so these figures depend on its size.", "The shares of the highest filled and the lowest empty state are means over any states that are degenerate with them. Those within 0.3 eV can differ, since a flatter band nearby can outweigh that state.", "The rest of the states lies in shells that aren't named, such as most elements' outer s, or in no orbital, as between the atoms. Most metals' empty p shells aren't projected on, so their neighbours' counts and shares take in part of that weight.", "These states are calculated without spin–orbit coupling, which would split Pb 6p.", "The remaining notes are on the crystal's structure and ground state.", "In our tests on ten oxides and oxychlorides of divalent Cu, the gap in r²SCAN with a U missed measured ones by 0.4 eV on average, and was from 1.0 too narrow to 0.4 too wide.", "r²SCAN+U can choose the wrong magnetic order, or give one to a crystal that really has none.", "Where Cu is beyond divalent, the gap and the moments can be false: r²SCAN with a U gave both to LaCuO₃, whose films are paramagnetic metals (Wang et al., arXiv:2504.07369, 2025)."], "caution": "The crystal's structure or ground state is in some doubt; see the notes after the results.", "structure": {"cell": {"a": 8.964, "b": 11.103, "c": 9.344}, "sites": [["Pb", "4a", 0, 0, 0.25], ["Cu", "4d", 0.5, 0, 0], ["Cu", "8j", 0.2495, 0.3289, 0], ["V", "8g", 0, 0.2954, 0.25], ["O", "16k", 0.0975, 0.3889, 0.1344], ["O", "16k", 0.1139, 0.2019, 0.3427], ["Cl", "8j", 0.1884, 0.084, 0]], "relaxed_in": "r²SCAN+U (U = 3 eV on Cu and 1 eV on V)", "starting_structure": "a measured one from the Crystallography Open Database"}, "values": {"filled_shells": {"Pb 6s": {"electrons_per_atom": 1.9, "centre_eV": -5.42, "lower_mark_eV": -6.9, "upper_mark_eV": -0.5}, "Pb 6p": {"electrons_per_atom": 0.9, "centre_eV": -2.79, "lower_mark_eV": -4.5, "upper_mark_eV": -1.3}, "Cu 3d": {"electrons_per_atom": 9.1, "centre_eV": -3.59, "lower_mark_eV": -5.7, "upper_mark_eV": -1.7}, "V 3d": {"electrons_per_atom": 2.9, "centre_eV": -3.67, "lower_mark_eV": -5.6, "upper_mark_eV": -1.7}, "O 2p": {"electrons_per_atom": 4.9, "centre_eV": -2.98, "lower_mark_eV": -5.4, "upper_mark_eV": -1.0}, "Cl 3p": {"electrons_per_atom": 5.6, "centre_eV": -1.37, "lower_mark_eV": -3.4, "upper_mark_eV": -0.4}}, "shares_within_0.3_eV_of_the_valence_band_top_percent": {"Cl 3p": 56, "O 2p": 19, "Pb 6s": 11, "Cu 3d": 9, "V 3d": 3, "the rest": 1}, "shares_within_0.3_eV_of_the_conduction_band_bottom_percent": {"Cu 3d": 60, "O 2p": 19, "V 3d": 15, "the rest": 6}, "shares_of_the_highest_filled_state_percent": {"Cl 3p": 55, "O 2p": 16, "Cu 3d": 16, "Pb 6s": 10, "V 3d": 2, "the rest": 1}, "shares_of_the_lowest_empty_state_percent": {"Cu 3d": 51, "V 3d": 24, "O 2p": 21, "the rest": 3}}, "ground_state": {"method": "r²SCAN+U", "program": "our DFT code", "energy_above_hull_meV_per_atom": 0, "magnetic_order": "antiferromagnetic"}, "notes_on_the_results": {"notes": ["The remaining notes are on the crystal's structure and ground state.", "Learned potentials relaxed some other structures of this formula and put them higher, and DFT didn't calculate them, so one may still be lower.", "The electrons with a U may settle in several states, and this is the lowest that a search found in this cell."]}, "run_times": {"this_property": ["Our DFT code, r²SCAN+U single point with density of states (64 atoms, 3×3×3 k-mesh, 210-point k-mesh for the density of states, spin-polarised): 8.3 min on 16 vCPUs (AMD EPYC)."]}}